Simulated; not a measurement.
{"series": "Loss of F from MF3 as a radical, in the gas", "what_changes": "the central atom, M", "about": "These values are gathered from the members' own records, and the series may have further members that aren't given here. A pair of members is compared in the methods that have both. The methods disagree on it if two put it in opposite orders, each by more than any stated margin, and it's otherwise too close to tell if one is within that margin. Signs are counted likewise. A percentage is null where the mean size is within the margin. Agreement between methods doesn't show that they're right.", "quantities": [{"quantity": "the reaction's enthalpy at 298 K, in kJ/mol", "methods_and_checks": [{"for": ["ScF3", "YF3", "LaF3", "LuF3", "TiF3", "ZrF3", "HfF3", "VF3", "NbF3", "TaF3", "CrF3", "MoF3", "WF3", "MnF3", "ReF3", "FeF3", "RuF3", "CoF3", "RhF3", "IrF3", "PtF3"], "about": "Single points, in Gaussian bases, on PBE0-D3(BJ) structures, with shared vibrational and spin–orbit terms. CCSD(T) is in a triple-zeta basis, with MP2's correction to quadruple zeta. A member may never have been made. The check that follows covers only the members that are marked as within it. On 30 measured transition metals' bond enthalpies (nearly all to F, Cl or methyl, and none of them to Zr or Hf), ωB97M-V is off by a mean of 18 kJ/mol (4.8%), and passes the marks that were set beforehand."}, {"for": ["BF3", "AlF3", "GaF3", "InF3", "CF3", "SiF3", "GeF3", "SnF3", "PbF3", "PF3", "AsF3", "SbF3", "BiF3", "SF3", "ClF3", "BrF3"], "about": "Single points, in Gaussian bases, on PBE0-D3(BJ) structures, with shared vibrational and spin–orbit terms. CCSD(T) is in a triple-zeta basis, with MP2's correction to quadruple zeta. A member may never have been made. The check that follows covers only the members that are marked as within it. On 36 measured main-group bond enthalpies (nearly all to H, halogens or alkyls, and none of them to Ga or In), ωB97M-V is off by a mean of 10 kJ/mol (3.1%), and passes the marks that were set beforehand."}], "members": [{"member": "ScF3", "ωB97M-V": 656.5, "PBE0-D3(BJ)": 642.5, "r²SCAN-D4": 655.9, "ωB97M(2)": 651.8, "CCSD(T)": 666.4}, {"member": "YF3", "ωB97M-V": 652.4, "PBE0-D3(BJ)": 631.8, "r²SCAN-D4": 643.2, "ωB97M(2)": 637.1, "CCSD(T)": 644.9}, {"member": "LaF3", "ωB97M-V": 655.9, "PBE0-D3(BJ)": 635.7, "r²SCAN-D4": 647.8, "ωB97M(2)": 639.8, "CCSD(T)": 640.9}, {"member": "LuF3", "ωB97M-V": 627.8, "PBE0-D3(BJ)": 606.0, "r²SCAN-D4": 621.2, "ωB97M(2)": 608.7, "CCSD(T)": 621.1}, {"member": "TiF3", "note": "It's within the check.", "ωB97M-V": 609.6, "PBE0-D3(BJ)": 601.4, "r²SCAN-D4": 624.4, "ωB97M(2)": 616.6, "CCSD(T)": 624.0}, {"member": "ZrF3", "note": "In ωB97M-V the broken-symmetry singlet (a mixture of spins, with ⟨S²⟩ = 0.79 in ωB97M-V) of ZrF2 is only 8 kJ/mol higher, which is too little to be sure of its spin.", "ωB97M-V": 673.9, "PBE0-D3(BJ)": 657.8, "r²SCAN-D4": 670.2, "ωB97M(2)": 671.5, "CCSD(T)": 673.7}, {"member": "HfF3", "ωB97M-V": 638.0, "PBE0-D3(BJ)": 649.1, "r²SCAN-D4": 673.1, "ωB97M(2)": 643.0, "CCSD(T)": 641.5}, {"member": "VF3", "note": "It's within the check. The DFT code warned of VF3 in CCSD(T) (reference not lowest), so that method's value is less sure.", "ωB97M-V": 499.0, "PBE0-D3(BJ)": 490.8, "r²SCAN-D4": 521.7, "ωB97M(2)": 502.6, "CCSD(T)": 503.6}, {"member": "NbF3", "note": "In ωB97M-V the broken-symmetry singlet (a mixture of spins, with ⟨S²⟩ = 0.54 in ωB97M-V) of NbF3 is only 6 kJ/mol higher, which is too little to be sure of its spin.", "ωB97M-V": 554.7, "PBE0-D3(BJ)": 541.0, "r²SCAN-D4": 556.9, "ωB97M(2)": 547.6, "CCSD(T)": 544.5}, {"member": "TaF3", "note": "It's within the check. ωB97M-V is 6% from this reaction's measured enthalpy, which is 602 kJ/mol by the data of Hildenbrand, Thermochemistry of Gaseous Compounds of Metals, SRI report AD-A065763. Either may be at fault. In ωB97M-V the broken-symmetry doublet (a mixture of spins, with ⟨S²⟩ = 1.10 in ωB97M-V) of TaF2 is only 0 kJ/mol higher, which is too little to be sure of its spin.", "ωB97M-V": 636.5, "PBE0-D3(BJ)": 601.9, "r²SCAN-D4": 618.6, "ωB97M(2)": 628.1, "CCSD(T)": 635.4}, {"member": "CrF3", "note": "It's within the check.", "ωB97M-V": 443.6, "PBE0-D3(BJ)": 442.4, "r²SCAN-D4": 470.1, "ωB97M(2)": 455.6, "CCSD(T)": 449.2}, {"member": "MoF3", "note": "It's within the check.", "ωB97M-V": 528.5, "PBE0-D3(BJ)": 517.1, "r²SCAN-D4": 530.9, "ωB97M(2)": 527.7, "CCSD(T)": 521.4}, {"member": "WF3", "note": "It's within the check. WF2 has a degenerate ground state, whose spin–orbit lowering (about 15 kJ/mol to first order) is treated only roughly, and may be missed in part or wholly. Every method shares that error. The methods disagree on the spin of WF2: the quintet is lower in r²SCAN-D4. Every value is for the triplet. The methods disagree on the spin of WF2: the broken-symmetry singlet (a mixture of spins, with ⟨S²⟩ = 1.00 in ωB97M-V) is lower in r²SCAN-D4. Every value is for the triplet.", "ωB97M-V": 514.7, "PBE0-D3(BJ)": 544.1, "r²SCAN-D4": 574.6, "ωB97M(2)": 516.9, "CCSD(T)": 519.7}, {"member": "MnF3", "note": "It's within the check.", "ωB97M-V": 308.7, "PBE0-D3(BJ)": 303.6, "r²SCAN-D4": 352.1, "ωB97M(2)": 315.9, "CCSD(T)": 294.3}, {"member": "ReF3", "note": "It's within the check.", "ωB97M-V": 447.4, "PBE0-D3(BJ)": 420.8, "r²SCAN-D4": 455.9, "ωB97M(2)": 444.2, "CCSD(T)": 425.3}, {"member": "FeF3", "note": "It's within the check. ωB97M-V's reaction energy is 30 kJ/mol below CCSD(T)'s 364 (both electronic), so the main value is unsure.", "ωB97M-V": 326.7, "PBE0-D3(BJ)": 333.3, "r²SCAN-D4": 380.4, "ωB97M(2)": 328.7, "CCSD(T)": 356.4}, {"member": "RuF3", "note": "RuF2 has a degenerate ground state, whose spin–orbit lowering (about 12 kJ/mol to first order) is treated only roughly, and may be missed in part or wholly. Every method shares that error.", "ωB97M-V": 313.9, "PBE0-D3(BJ)": 310.9, "r²SCAN-D4": 343.7, "ωB97M(2)": 315.7, "CCSD(T)": 300.2}, {"member": "CoF3", "note": "It's within the check. CCSD(T) is unsure for CoF3, whose T1 diagnostic is 0.041. The DFT code warned of CoF2 in CCSD(T) (reference not lowest), so that method's value is less sure. Its own record has more doubts.", "ωB97M-V": 276.2, "PBE0-D3(BJ)": 286.5, "r²SCAN-D4": 344.6, "ωB97M(2)": 282.0, "CCSD(T)": 294.1}, {"member": "RhF3", "note": "The DFT code warned of RhF3 in CCSD(T) (reference not lowest), so that method's value is less sure. The DFT code warned of RhF2 in CCSD(T) (reference not lowest), so that method's value is less sure.", "ωB97M-V": 234.0, "PBE0-D3(BJ)": 245.6, "r²SCAN-D4": 299.4, "ωB97M(2)": 247.5, "CCSD(T)": 238.8}, {"member": "IrF3", "note": "The DFT code warned of IrF3 in CCSD(T) (reference not lowest), so that method's value is less sure.", "ωB97M-V": 293.1, "PBE0-D3(BJ)": 301.8, "r²SCAN-D4": 325.5, "ωB97M(2)": 302.2, "CCSD(T)": 291.9}, {"member": "PtF3", "note": "PtF2 has a degenerate ground state, whose spin–orbit lowering (about 9 kJ/mol to first order) is treated only roughly, and may be missed in part or wholly. Every method shares that error.", "ωB97M-V": 222.4, "PBE0-D3(BJ)": 218.8, "r²SCAN-D4": 235.5, "ωB97M(2)": 223.8, "CCSD(T)": 206.5}, {"member": "BF3", "ωB97M-V": 712.7, "PBE0-D3(BJ)": 691.0, "r²SCAN-D4": 692.6, "ωB97M(2)": 705.4, "CCSD(T)": 710.5}, {"member": "AlF3", "ωB97M-V": 644.4, "PBE0-D3(BJ)": 616.8, "r²SCAN-D4": 629.1, "ωB97M(2)": 632.5, "CCSD(T)": 647.5}, {"member": "GaF3", "ωB97M-V": 494.5, "PBE0-D3(BJ)": 483.6, "r²SCAN-D4": 491.0, "ωB97M(2)": 497.8, "CCSD(T)": 506.8}, {"member": "InF3", "ωB97M-V": 425.8, "PBE0-D3(BJ)": 409.1, "r²SCAN-D4": 417.9, "ωB97M(2)": 424.4, "CCSD(T)": 424.9}, {"member": "CF3", "note": "It's within the check.", "ωB97M-V": 344.9, "PBE0-D3(BJ)": 376.9, "r²SCAN-D4": 387.6, "ωB97M(2)": 347.2, "CCSD(T)": 345.7}, {"member": "SiF3", "note": "It's within the check.", "ωB97M-V": 415.7, "PBE0-D3(BJ)": 438.4, "r²SCAN-D4": 465.3, "ωB97M(2)": 423.6, "CCSD(T)": 436.1}, {"member": "GeF3", "note": "It's within the check.", "ωB97M-V": 272.7, "PBE0-D3(BJ)": 280.7, "r²SCAN-D4": 300.1, "ωB97M(2)": 274.8, "CCSD(T)": 268.6}, {"member": "SnF3", "note": "It's within the check.", "ωB97M-V": 254.4, "PBE0-D3(BJ)": 254.0, "r²SCAN-D4": 275.3, "ωB97M(2)": 250.4, "CCSD(T)": 240.9}, {"member": "PbF3", "note": "It's within the check.", "ωB97M-V": 143.3, "PBE0-D3(BJ)": 145.7, "r²SCAN-D4": 169.2, "ωB97M(2)": 136.3, "CCSD(T)": 122.4}, {"member": "PF3", "note": "It's within the check.", "ωB97M-V": 549.6, "PBE0-D3(BJ)": 527.4, "r²SCAN-D4": 536.7, "ωB97M(2)": 545.8, "CCSD(T)": 546.3}, {"member": "AsF3", "note": "It's within the check.", "ωB97M-V": 482.9, "PBE0-D3(BJ)": 471.8, "r²SCAN-D4": 484.2, "ωB97M(2)": 486.0, "CCSD(T)": 480.1}, {"member": "SbF3", "note": "It's within the check.", "ωB97M-V": 483.3, "PBE0-D3(BJ)": 472.6, "r²SCAN-D4": 487.3, "ωB97M(2)": 486.2, "CCSD(T)": 481.8}, {"member": "BiF3", "ωB97M-V": 426.8, "PBE0-D3(BJ)": 420.2, "r²SCAN-D4": 435.2, "ωB97M(2)": 430.4, "CCSD(T)": 426.8}, {"member": "SF3", "ωB97M-V": 239.5, "PBE0-D3(BJ)": 253.6, "r²SCAN-D4": 279.9, "ωB97M(2)": 234.1, "CCSD(T)": 225.5}, {"member": "ClF3", "ωB97M-V": 198.0, "PBE0-D3(BJ)": 185.9, "r²SCAN-D4": 192.3, "ωB97M(2)": 190.1, "CCSD(T)": 190.1}, {"member": "BrF3", "ωB97M-V": 234.7, "PBE0-D3(BJ)": 226.2, "r²SCAN-D4": 233.5, "ωB97M(2)": 232.7, "CCSD(T)": 228.2}], "agreement": {"margin": 4.0, "all methods": {"on_each_member's_sign": {"agree": 37, "disagree": 0}, "on_each_pair's_order": {"agree": 624, "disagree": 20, "too_close_to_tell": 22}}, "PBE0-D3(BJ) against ωB97M-V": {"on_each_member's_sign": {"agree": 37, "disagree": 0}, "on_each_pair's_order": {"agree": 642, "disagree": 10, "too_close_to_tell": 14}, "mean_difference": -5.4, "mean_absolute_difference_as_percent_of_the_mean_size": 3.1, "mean_absolute_difference_in_changes_between_members_as_percent_of_their_mean_size": 9.2}, "r²SCAN-D4 against ωB97M-V": {"on_each_member's_sign": {"agree": 37, "disagree": 0}, "on_each_pair's_order": {"agree": 635, "disagree": 16, "too_close_to_tell": 15}, "mean_difference": 15.8, "mean_absolute_difference_as_percent_of_the_mean_size": 4.9, "mean_absolute_difference_in_changes_between_members_as_percent_of_their_mean_size": 14.8}, "ωB97M(2) against ωB97M-V": {"on_each_member's_sign": {"agree": 37, "disagree": 0}, "on_each_pair's_order": {"agree": 648, "disagree": 4, "too_close_to_tell": 14}, "mean_difference": -0.865, "mean_absolute_difference_as_percent_of_the_mean_size": 1.4, "mean_absolute_difference_in_changes_between_members_as_percent_of_their_mean_size": 4.5}, "CCSD(T) against ωB97M-V": {"on_each_member's_sign": {"agree": 37, "disagree": 0}, "on_each_pair's_order": {"agree": 638, "disagree": 6, "too_close_to_tell": 22}, "mean_difference": -1.64, "mean_absolute_difference_as_percent_of_the_mean_size": 2.0, "mean_absolute_difference_in_changes_between_members_as_percent_of_their_mean_size": 6.7}}}, {"quantity": "the length of the bond that breaks, in Å", "methods_and_checks": ["Relaxed in PBE0-D3(BJ), in the DFT code. On 33 measured gas-phase bond lengths, PBE0-D3(BJ) is off by a mean of 0.009 Å (0.5%), and passes the marks that were set beforehand."], "members": [{"member": "ScF3", "PBE0-D3(BJ)": 1.838}, {"member": "YF3", "PBE0-D3(BJ)": 1.991}, {"member": "LaF3", "PBE0-D3(BJ)": 2.102}, {"member": "LuF3", "PBE0-D3(BJ)": 1.965}, {"member": "TiF3", "PBE0-D3(BJ)": 1.77}, {"member": "ZrF3", "PBE0-D3(BJ)": 1.9}, {"member": "HfF3", "PBE0-D3(BJ)": 1.89}, {"member": "VF3", "PBE0-D3(BJ)": 1.749}, {"member": "NbF3", "PBE0-D3(BJ)": 1.878}, {"member": "TaF3", "PBE0-D3(BJ)": 1.828}, {"member": "CrF3", "PBE0-D3(BJ)": 1.722}, {"member": "MoF3", "PBE0-D3(BJ)": 1.852}, {"member": "WF3", "PBE0-D3(BJ)": 1.859}, {"member": "MnF3", "PBE0-D3(BJ)": 1.742}, {"member": "ReF3", "PBE0-D3(BJ)": 1.811}, {"member": "FeF3", "PBE0-D3(BJ)": 1.749}, {"member": "RuF3", "PBE0-D3(BJ)": 1.857}, {"member": "CoF3", "PBE0-D3(BJ)": 1.716}, {"member": "RhF3", "PBE0-D3(BJ)": 1.845}, {"member": "IrF3", "PBE0-D3(BJ)": 1.843}, {"member": "PtF3", "PBE0-D3(BJ)": 1.867}, {"member": "BF3", "PBE0-D3(BJ)": 1.311}, {"member": "AlF3", "PBE0-D3(BJ)": 1.629}, {"member": "GaF3", "PBE0-D3(BJ)": 1.715}, {"member": "InF3", "PBE0-D3(BJ)": 1.919}, {"member": "CF3", "PBE0-D3(BJ)": 1.313}, {"member": "SiF3", "PBE0-D3(BJ)": 1.581}, {"member": "GeF3", "PBE0-D3(BJ)": 1.717}, {"member": "SnF3", "PBE0-D3(BJ)": 1.909}, {"member": "PbF3", "PBE0-D3(BJ)": 2.026}, {"member": "PF3", "PBE0-D3(BJ)": 1.573}, {"member": "AsF3", "PBE0-D3(BJ)": 1.715}, {"member": "SbF3", "PBE0-D3(BJ)": 1.886}, {"member": "BiF3", "PBE0-D3(BJ)": 1.986}, {"member": "SF3", "PBE0-D3(BJ)": 1.659}, {"member": "ClF3", "PBE0-D3(BJ)": 1.694}, {"member": "BrF3", "PBE0-D3(BJ)": 1.81}]}]}